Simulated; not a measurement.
{"reaction": "[MoO₄]²⁻ + C₇H₆O₃ ⇌ [MoO₃(C₇H₄O₃)(H₂O)]²⁻", "what": "Exchange of hydroxide, oxide or water for C₇H₆O₃, to give Mo(VI) with 1 × salicylate, at a net charge of −2", "ligand": {"name": "salicylate", "as_a_neutral_molecule": "C₇H₆O₃", "SMILES_without_its_movable_protons,_and_with_its_donors_numbered": "[O-:1]c1ccccc1C([O-:2])=[O:3]"}, "about": "An equilibrium in water at 25 °C and infinite dilution, of the sort that decides what wet etches, cleans and polishes dissolve and keep in solution. A complex here has one central atom, and is given in its lowest form found, with whatever number of bound waters that has. Ions and ligands are crossed to fill series, so many of these species would really precipitate, polymerise or react further, or form too slowly to be seen, and none of that is considered.", "series": ["Exchange of hydroxide, oxide or water for C₇H₆O₃, to give M(VI) with 1 × salicylate, at a net charge of −2", "Exchange of hydroxide, oxide or water for L, with a charge of 0, to give Mo(VI) with 1 × L, at a net charge of −2", "Exchange of hydroxide, oxide or water for C₇H₆O₃, to give Mo(VI) with n × salicylate, at a net charge of −2", "Exchange of hydroxide, oxide or water for C₇H₆O₃, to give Mo(VI) with 1 × salicylate, at a net charge of q"], "method": {"solvent": "There are two models of the water, both inside a continuum. The fuller one gives each solute 12 explicit outer waters, beyond any that are bound to its centre. The other has no outer waters. The continuum has no hydrogen bonds, and hydrates small or highly charged ions too weakly, so without outer waters a reaction that neutralises charge is often too favourable by many powers of ten.", "structures": "The learned potential OrbMol-v2, with a cheap continuum and corrections from DFT, searched the number of bound waters, the donors, the protons' places, the shape and the conformation. The lowest forms were then relaxed in B3LYP-D4 by PySCF, in C-PCM water with SMD's radii, with def2-SVP on H to F, def2-TZVP on heavier atoms (less the main groups' f functions), and diffuse functions on N, chalcogens and halogens. They were ranked by their free energy in ωB97M-V, the main method, less 8 kJ/mol for each bound water, which is our estimate of its gain from outer waters. The lowest was given outer waters, as were any close second and any likely form with one or two more bound waters, which may last only among outer ones. The lowest of those was then taken, by that method and the potential's vibrations, or by DFT's own where those were in doubt. It's used in every method. The model with no outer waters uses the form from which that cluster was begun, which needn't be its own lowest. Except under its clusters, a species is described below as it is with no outer waters.", "outer_waters": "The learned potential searched about 250 arrangements of the outer waters on that form, and B3LYP-D4 relaxed the whole of the likeliest cluster in which the solute keeps its protons and ligands. Its vibrations are from one-sided differences of DFT's forces, less the potential's estimate of their anharmonic error. A solute X has the chemical potential of X(H₂O)₁₂, less that of (H₂O)₁₂ at a twelfth of the liquid's concentration. One minimum so stands for the liquid's many arrangements. Bound waters may come off as it relaxes, which leaves more than 12 outer ones, and those further ones are subtracted at water's own chemical potential. The solute's conformation isn't searched again among the waters, so it may keep an inner hydrogen bond that they would really open. A free ligand, or an ion with only water's ligands, usually has the mean of two or three independent searches. Any CCSD(T) value with outer waters is ωB97M-V's, plus what CCSD(T) changes in the reaction without them, in which each proton is for this counted as H₃O⁺ less H₂O. There is none if a species has another form among the waters.", "free_energies": "All methods share the terms for nuclear motion: a rigid rotor with B3LYP-D4's unscaled harmonic vibrations, from differences of its forces, with Grimme's free-rotor entropy for modes under about 100 cm⁻¹. Small imaginary wavenumbers, which waters' nearly free turns often give, count as real. The terms include the spin's multiplicity and the symmetry number, which for a complex and its clusters is that of its donors on the nearest ideal polyhedron, halved if it's chiral and its ligand isn't. A linear complex has the whole molecule's, if that is larger. Other forms, conformers and orbital degeneracy aren't counted. Solutes are at 1 mol/L, and water is the pure liquid.", "stand_ins": "So it searched again, with a closed-shell element standing in for the centre, for the forms and outer waters of [MoO₄]²⁻, and for the forms and outer waters of [MoO₃(C₇H₄O₃)(H₂O)]²⁻. DFT relaxed both results with the real element, and the second was taken if it was clearly lower or a new form.", "energies": "Final energies are single points by PySCF, in the def2-TZVPD basis with density fitting, in SMD's continuum of water at 25 °C, with SMD18's radii for Br and I and at least 2 Å for each metal. Elements past Kr have def2's scalar-relativistic core potentials, and there is no other relativity, no spin–orbit coupling and no counterpoise correction. The second continuum is C-PCM, with 1.2 times the van der Waals radii (1.32 Å for H, and at least 2.4 Å for metals) and no surface tensions. The values in a vacuum are on the same structures. There most ions with two or more negative charges don't bind their last electrons, which only the basis holds in. CCSD(T) is a composite estimate of its basis limit in a vacuum, with ωB97M-V's solvation energy added: Hartree–Fock in quadruple zeta, MP2's correlation extrapolated from triple and quadruple zeta (both by PySCF), and Psi4's DLPNO-CCSD(T) less its local MP2 in triple zeta, with its normal cut-offs, but for a tight one on pairs and looser ones on triples. The bases are jun-cc-pV(n+d)Z for H, B to F and Al to Cl, cc-pwCVnZ for the d block, and aug-cc-pwCVnZ less its highest diffuse shell for the heavier p block, with core potentials from Cu on. The d block's outer cores and the heavier p block's d shells are correlated, and other cores are frozen. On 14 small reactions of ours, the local approximation was 0.014 eV (0.6% of their mean size) from canonical CCSD(T) on average, and at most 0.04 eV (3%), and bound every complex a little too weakly. The local approximation can err more for a metal's oxo ions than for other species. On seven such reactions it was within 0.04 eV of canonical CCSD(T) for four, and off by 1.0, 2.2 and 2.3 powers of ten for the rest, the last being for HMnO₄'s pKa with no outer waters, which it puts at −2.0 against the canonical −4.3 (about 50% off).", "water": "With outer waters, a water molecule's chemical potential is the step from (H₂O)₁₂ to (H₂O)₁₃, by the means of about 16 searches of each. Without them, it's that of one molecule in the continuum, at 55.34 mol/L.", "properties": "Charges, spins and Wiberg's bond orders are of ωB97M-V's orbitals in SMD, in intrinsic atomic orbitals that are built on the free atoms' Hartree–Fock orbitals. The frontier levels are that calculation's too, where the lowest empty one is often a diffuse state, and the dipole is about the centre of mass.", "tests": "Of 464 species that were searched again with twice the starts, 13 came out over 14 kJ/mol lower with outer waters, which is 2.5 powers of ten in a constant, and 13 as much higher. The largest fall was 25 kJ/mol. Of 925 searches of outer waters on ions that had several, 1 ended over 25 kJ/mol above their middle one, or the lower of two. Such a stray is left out, but wouldn't be noticed in a complex with a ligand, which nearly always has only one. In 189 reactions with no outer waters, ωB97M-V/def2-QZVPPD was 2.9 kJ/mol from the main method on average (4.2% of their free energies' mean size). In 189 reactions with no outer waters, ωB97M-V by Psi4 was 0.9 kJ/mol from the main method on average (1.3% of their free energies' mean size).", "runs": "The runs below include those on rival forms, whose warnings needn't apply to the forms that are used."}, "free_energy's_parts_kJ_per_mol": {"ωB97M-V energy in a vacuum": -160.8, "ωB97M-V SMD solvation": 124.3, "B3LYP-D4 nuclear motion, with spin and symmetry": 36.4, "total with no outer waters": 0.0, "ωB97M-V change to the model with outer waters": -17.2, "total with 12 outer waters": -17.2}, "species": [{"species": "[MoO₄]²⁻", "spin": "singlet", "coordination_number": 4, "shape": "tetrahedral", "bonds_to_the_centre": [{"donor": "O", "B3LYP-D4_lengths_Å": [1.773, 1.773, 1.773, 1.774], "ωB97M-V_bond_orders": [1.31, 1.31, 1.31, 1.31]}], "ωB97M-V_charges_e": {"Mo": 1.81, "O, on average": -0.95}, "ωB97M-V_levels_eV": {"highest filled": -9.638, "lowest empty": 1.028}, "ωB97M-V_dipole_D": 0.01, "ωB97M-V_SMD_solvation_energy_kJ_per_mol": -935.3, "CCSD_T1_diagnostic": 0.0265, "B3LYP-D4_zero_point_energy_kJ_per_mol": 28.4, "B3LYP-D4_symmetric_stretch_of_the_bonds_to_the_centre_cm⁻¹": 895, "symmetry_number": 12, "searched": {"relaxations by the learned potential": 528, "constitutions ranked by DFT": 19, "forms that DFT began to relax": 13}, "its_clusters_with_outer_waters": [{"hydrogen_bonds_given_to_the_outer_waters": 0, "hydrogen_bonds_taken_from_them": 9, "ωB97M-V_charge_on_them_e": -0.6, "B3LYP-D4_bonds_to_the_centre_Å": {"O": [1.754, 1.773, 1.779, 1.782]}, "ωB97M-V_chemical_potential_less_that_with_no_outer_waters_kJ_per_mol": -24.2}, {"hydrogen_bonds_given_to_the_outer_waters": 0, "hydrogen_bonds_taken_from_them": 8, "ωB97M-V_charge_on_them_e": -0.53, "B3LYP-D4_bonds_to_the_centre_Å": {"O": [1.768, 1.772, 1.774, 1.775]}, "ωB97M-V_chemical_potential_less_that_with_no_outer_waters_kJ_per_mol": -25.8}, {"hydrogen_bonds_given_to_the_outer_waters": 0, "hydrogen_bonds_taken_from_them": 9, "ωB97M-V_charge_on_them_e": -0.59, "B3LYP-D4_bonds_to_the_centre_Å": {"O": [1.753, 1.766, 1.784, 1.785]}, "ωB97M-V_chemical_potential_less_that_with_no_outer_waters_kJ_per_mol": -27.0}]}, {"species": "C₇H₆O₃", "spin": "singlet", "the_ligands'_movable_protons_are_on": {"phenolic O": 1, "carboxyl O": 1}, "most_positive_proton": {"on": "O", "ωB97M-V_charge_e": 0.435, "B3LYP-D4_bond_length_Å": 0.976}, "ωB97M-V_most_negative_donor's_charge_e": -0.59, "ωB97M-V_levels_eV": {"highest filled": -8.823, "lowest empty": 0.393}, "ωB97M-V_dipole_D": 3.48, "ωB97M-V_SMD_solvation_energy_kJ_per_mol": -26.5, "CCSD_T1_diagnostic": 0.0147, "B3LYP-D4_zero_point_energy_kJ_per_mol": 313.2, "symmetry_number": 1, "searched": {"relaxations by the learned potential": 176, "constitutions ranked by DFT": 2, "forms that DFT began to relax": 3}, "its_clusters_with_outer_waters": [{"hydrogen_bonds_given_to_the_outer_waters": 1, "hydrogen_bonds_taken_from_them": 3, "ωB97M-V_charge_on_them_e": -0.01, "ωB97M-V_chemical_potential_less_that_with_no_outer_waters_kJ_per_mol": 15.4}, {"hydrogen_bonds_given_to_the_outer_waters": 1, "hydrogen_bonds_taken_from_them": 3, "ωB97M-V_charge_on_them_e": 0.0, "ωB97M-V_chemical_potential_less_that_with_no_outer_waters_kJ_per_mol": 11.0}, {"hydrogen_bonds_given_to_the_outer_waters": 1, "hydrogen_bonds_taken_from_them": 4, "ωB97M-V_charge_on_them_e": -0.02, "ωB97M-V_chemical_potential_less_that_with_no_outer_waters_kJ_per_mol": 16.0}]}, {"species": "[MoO₃(C₇H₄O₃)(H₂O)]²⁻", "spin": "singlet", "coordination_number": 6, "shape": "distorted octahedral", "opposite_each_other": ["H₂O and O", "O and carboxyl O of C₇H₄O₃", "O and phenolic O of C₇H₄O₃"], "bonds_to_the_centre": [{"donor": "phenolic O of C₇H₄O₃", "B3LYP-D4_lengths_Å": [2.077], "ωB97M-V_bond_orders": [0.41]}, {"donor": "carboxyl O of C₇H₄O₃", "B3LYP-D4_lengths_Å": [2.193], "ωB97M-V_bond_orders": [0.29]}, {"donor": "O", "B3LYP-D4_lengths_Å": [1.742, 1.751, 1.754], "ωB97M-V_bond_orders": [1.51, 1.47, 1.45]}, {"donor": "H₂O", "B3LYP-D4_lengths_Å": [2.548], "ωB97M-V_bond_orders": [0.12]}], "ωB97M-V_charges_e": {"Mo": 1.79, "C₇H₄O₃": -1.44, "O, on average": -0.81, "H₂O": 0.08}, "most_positive_proton": {"on": "O", "ωB97M-V_charge_e": 0.419, "B3LYP-D4_bond_length_Å": 0.97}, "ωB97M-V_levels_eV": {"highest filled": -8.118, "lowest empty": 0.882}, "ωB97M-V_dipole_D": 15.88, "ωB97M-V_SMD_solvation_energy_kJ_per_mol": -837.6, "CCSD_T1_diagnostic": 0.0219, "B3LYP-D4_zero_point_energy_kJ_per_mol": 340.9, "symmetry_number": 0.5, "searched": {"relaxations by the learned potential": 440, "constitutions ranked by DFT": 60, "forms that DFT began to relax": 18}, "other_forms": [{"form": "[MoO₃(C₇H₄O₃)]²⁻", "spin": "singlet", "shape": "trigonal bipyramidal", "donors": {"phenolic O of C₇H₄O₃": 1, "carboxyl O of C₇H₄O₃": 1, "O": 3}}], "B3LYP-D4_harmonic_wavenumbers_cm⁻¹": "26 47 59 104 132 140 151 166 172 211 219 238 286 292 336 340 363 416 422 436 453 503 549 592 623 676 720 781 802 817 824 843 892 897 914 990 1018 1053 1111 1145 1168 1255 1292 1371 1390 1486 1495 1566 1584 1606 1652 3174 3189 3194 3206 3763 3839", "B3LYP-D4_atoms_Å": "Mo 0.000 0.000 0.000; O -1.853 0.922 -0.170; C -3.100 0.544 -0.389; C -4.140 1.433 -0.020; C -5.474 1.105 -0.222; C -5.825 -0.126 -0.802; C -4.815 -1.005 -1.177; C -3.453 -0.699 -0.983; C -2.421 -1.677 -1.430; O -1.189 -1.468 -1.113; O -2.754 -2.680 -2.100; H -3.859 2.388 0.433; H -6.254 1.811 0.077; H -6.873 -0.388 -0.958; H -5.068 -1.963 -1.634; O 0.721 0.676 -1.435; O 0.993 -1.394 0.383; O -1.412 -1.089 1.820; O 0.399 1.130 1.276; H -2.248 -0.623 1.982; H -1.681 -1.975 1.532", "forms_compared_with_outer_waters": {"about": "Each is from its own search, and as DFT left it. Their free energies are by ωB97M-V and the learned potential's vibrations, and are unsure by about 10 kJ/mol. ", "forms": [{"form": "[MoO₃(C₇H₄O₃)(H₂O)]²⁻", "spin": "singlet", "shape": "octahedral", "donors": {"phenolic O of C₇H₄O₃": 1, "carboxyl O of C₇H₄O₃": 1, "O": 3, "H₂O": 1}, "free_energy_kJ_per_mol": 0}, {"form": "[MoO₃(C₇H₄O₃)]²⁻", "spin": "singlet", "shape": "trigonal bipyramidal", "donors": {"phenolic O of C₇H₄O₃": 1, "carboxyl O of C₇H₄O₃": 1, "O": 3}, "free_energy_kJ_per_mol": 21}]}, "its_clusters_with_outer_waters": [{"hydrogen_bonds_given_to_the_outer_waters": 2, "hydrogen_bonds_taken_from_them": 8, "ωB97M-V_charge_on_them_e": -0.38, "B3LYP-D4_bonds_to_the_centre_Å": {"phenolic O of C₇H₄O₃": [2.105], "carboxyl O of C₇H₄O₃": [2.176], "O": [1.742, 1.752, 1.76], "H₂O": [2.38]}, "ωB97M-V_chemical_potential_less_that_with_no_outer_waters_kJ_per_mol": -28.7}], "the_first_cluster's_B3LYP-D4_atoms_Å": "Mo 0.000 0.000 0.000; O -1.827 1.038 -0.121; C -3.011 0.760 -0.646; C -4.152 1.415 -0.122; C -5.423 1.158 -0.623; C -5.606 0.243 -1.672; C -4.494 -0.393 -2.209; C -3.194 -0.158 -1.716; C -2.045 -0.843 -2.358; O -0.876 -0.732 -1.853; O -2.225 -1.526 -3.406; H -4.012 2.128 0.692; H -6.284 1.676 -0.191; H -6.604 0.040 -2.066; H -4.615 -1.093 -3.036; O 0.894 1.248 -0.824; O 1.024 -1.415 -0.143; O -1.560 -1.584 0.848; O 0.141 0.438 1.699; H -2.333 -1.231 1.357; H -1.886 -2.342 0.293; O -1.657 3.396 1.215; H -1.744 2.552 0.699; H -2.386 3.955 0.908; O -0.053 -2.980 2.738; H -0.679 -3.616 3.112; H -0.580 -2.477 2.076; O -1.875 -5.549 -4.224; H -2.579 -5.035 -3.762; H -1.613 -6.236 -3.592; O 0.919 3.825 0.214; H 0.966 2.957 -0.246; H -0.001 3.835 0.564; O -0.183 -3.308 -3.947; H -0.697 -4.127 -4.122; H -0.875 -2.619 -3.789; O 0.454 -3.797 -1.326; H 0.703 -2.933 -0.910; H 0.304 -3.597 -2.285; O -2.166 -3.837 -0.482; H -1.240 -3.923 -0.816; H -2.729 -3.839 -1.286; O -3.578 -3.829 -2.921; H -4.542 -3.763 -2.995; H -3.222 -2.946 -3.187; O 1.838 2.466 2.545; H 1.275 1.689 2.332; H 1.643 3.072 1.798; O -1.842 1.391 3.287; H -1.992 2.223 2.796; H -1.079 0.999 2.794; O 2.222 -5.838 -0.883; H 1.584 -5.097 -1.036; H 1.789 -6.402 -0.226; O -3.555 -0.564 2.401; H -3.019 0.192 2.755; H -4.181 -0.151 1.786"}], "run_times": ["a search by a learned potential (OrbMol-v2, with a cheap continuum), with single points by B3LYP-D4 in C-PCM water in PySCF, 3 runs (3 to 16 atoms): 18 to 310 s each on 8 vCPUs (AMD EPYC).", "relaxation of the likeliest forms by B3LYP-D4 in C-PCM water, in PySCF, 3 runs (3 to 5 atoms): 17 to 63 s each on 4 vCPUs (AMD EPYC).", "a search by a learned potential (OrbMol-v2, with a cheap continuum), with single points and forces by B3LYP-D4 in C-PCM water in PySCF (14 atoms): 142 s on 8 vCPUs (AMD EPYC).", "relaxation of the likeliest forms by B3LYP-D4 in C-PCM water, in PySCF, 5 runs (11 to 24 atoms): 102 to 1,378 s each on 8 vCPUs (AMD EPYC, Intel Xeon).", "a search by a learned potential (OrbMol-v2, with a cheap continuum and a closed-shell stand-in for the centre), with single points by B3LYP-D4 in C-PCM water in PySCF (11 atoms): 65 s on 8 vCPUs (AMD EPYC).", "a search by a learned potential (OrbMol-v2, with a cheap continuum and a closed-shell stand-in for the centre), with single points and forces by B3LYP-D4 in C-PCM water in PySCF (14 atoms): 167 s on 8 vCPUs (AMD EPYC).", "vibrations by B3LYP-D4 in C-PCM water, in PySCF, 2 runs (3 to 5 atoms): 5 to 63 s each on 4 vCPUs (AMD EPYC).", "def2-TZVPD single points in PySCF, in four functionals in SMD water, and in ωB97M-V also in C-PCM and a vacuum, 4 runs (3 to 18 atoms): 11 to 878 s each on 4 vCPUs (AMD EPYC).", "a search for forms with more bound waters by a learned potential (OrbMol-v2, with a cheap continuum), with single points by B3LYP-D4 in C-PCM water in PySCF, 2 runs (11 to 24 atoms): 34 to 117 s each on 8 vCPUs (AMD EPYC, Intel Xeon).", "a search of outer waters by a learned potential (OrbMol-v2, with a cheap continuum), 8 runs (41 to 57 atoms): 559 to 1,346 s each on 32 vCPUs (AMD EPYC, Intel Xeon).", "relaxation with outer waters by B3LYP-D4 in C-PCM water, in PySCF, 13 runs (41 to 57 atoms): 455 to 2,408 s each on 16 vCPUs (AMD EPYC, Intel Xeon).", "a search of outer waters by a learned potential (OrbMol-v2, with a cheap continuum), with a closed-shell stand-in for the centre, 5 runs (41 to 57 atoms): 423 to 1,336 s each on 32 vCPUs (AMD EPYC, Intel Xeon).", "vibrations with outer waters by B3LYP-D4 in C-PCM water, in PySCF, 12 runs (41 to 57 atoms): 1,362 to 2,698 s each on 32 vCPUs (AMD EPYC, Intel Xeon).", "def2-TZVPD single points in PySCF, in three functionals in SMD water, 6 runs (41 to 52 atoms): 561 to 1,363 s each on 16 vCPUs (AMD EPYC, Intel Xeon).", "vibrations by B3LYP-D4 in C-PCM water, in PySCF, 3 runs (16 to 21 atoms): 162 to 623 s each on 16 vCPUs (AMD EPYC, Intel Xeon).", "a search by a learned potential (OrbMol-v2, with a cheap continuum), with single points and forces by B3LYP-D4 in C-PCM water in PySCF (27 atoms): 1,072 s on 16 vCPUs (AMD EPYC).", "a search by a learned potential (OrbMol-v2, with a cheap continuum and a closed-shell stand-in for the centre), with single points and forces by B3LYP-D4 in C-PCM water in PySCF (27 atoms): 825 s on 16 vCPUs (Intel Xeon).", "def2-TZVPD single points in PySCF, in four functionals in SMD water, and in ωB97M-V also in C-PCM and a vacuum, 3 runs (21 atoms): 685 to 838 s each on 8 vCPUs (AMD EPYC, Intel Xeon).", "def2-TZVPD single points in PySCF, in three functionals in SMD water, 2 runs (54 to 57 atoms): 1,224 to 1,709 s each on 32 vCPUs (AMD EPYC)."]}